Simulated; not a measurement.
{"formula": "Ca2Cu2Zn", "space_group": "Immm", "property": "optical response and colour of a metal", "method": {"name": "r²SCAN", "program": "dft", "known_error": "In our tests on 21 metals, its reflectance near 633 nm missed the measured one by 4 percentage points in the median, but by 19 to 28 in copper, TiN and AuAl₂, and in an earlier test by 38 in VN."}, "notes": ["The spectrum is that of independent particles, without local fields or spin–orbit coupling. The free electrons' damping isn't calculated, but taken as 0.1 eV. The transitions between bands are smeared by 0.1 eV, and their lifetimes, which would smooth peaks and dips, are left out.", "A reflectance is a flat surface's at normal incidence, and the colour is that of its mirror reflection in daylight. They and ε are means over polarisations. The film is free-standing and has that mean ε, and the sunlight is AM1.5G. The sphere is far smaller than the wavelength, and a value for a range is a mean over photon energy.", "r²SCAN puts the filled d bands of Cu too high, so any transitions from them begin too low, in a true metal by some tenths of an eV.", "The lowest plasmon is taken as the first energy at which ε₁ rises through zero with an ε₂ under 2, or under 5 if that zero is sharp. The strongest peak of energy loss can lie far higher. Over 8 eV ε₁ often grazes zero, so the plasmon can be many eV wide, and another zero could have counted. Its energy hasn't been tested against measurement."], "structure": {"cell": {"a": 4.254, "b": 5.37, "c": 9.052}, "sites": [["Ca", "4i", 0, 0, 0.307], ["Cu", "4g", 0, 0.2474, 0], ["Zn", "2b", 0, 0.5, 0.5]], "relaxed_in": "r²SCAN", "starting_structure": "a calculated one from the Alexandria database"}, "values": {"unscreened_plasma_energy_of_free_electrons_eV": 5.03, "least_unscreened_plasma_energy_over_polarisations_eV": 3.68, "polarisation_of_plasmon_and_onset": "along a", "lowest_plasmon_eV": 11.0, "interband_onset_eV": null, "reflectance_percent": {"450 nm": 59, "550 nm": 69, "633 nm": 73, "650 nm": 74}, "permittivity_at_633_nm": {"ε1": -12, "ε2": 8.3}, "interband_ε2": {"0.5 eV": 90, "0.75 eV": 57, "1 eV": 25, "1.25 eV": 17, "1.5 eV": 15, "2 eV": 7.6, "3 eV": 4.4, "5 eV": 4.0}, "plasmonic_quality_−ε1/ε2_at_633_nm": 1.5, "colour_CIELAB": {"L*": 87, "a*": -2, "b*": 9, "C*": 9}, "sunlight_absorbed_by_an_opaque_piece_percent": 28, "daylight_through_a_10_nm_film_percent": 45, "width_of_hyperbolic_range_eV": 0.0, "absorption_of_a_small_sphere_in_water_um2_per_um3": {"400 to 700 nm": 35, "700 to 1350 nm": 4.7}, "mean_interband_ε2_from_800_to_2500_nm": 37}, "ground_state": {"method": "r²SCAN", "program": "dft", "energy_above_hull_meV_per_atom": 2, "magnetic_order": "none"}, "notes_on_the_results": {"notes": ["The free electrons' plasma energy is 5.03 eV (6.3 along a, 4.8 along b and 3.7 along c). The plasmon is given for light polarised along a, where the crystal conducts best. With the transitions between bands, the lowest plasmon lies at 11.00 eV, where that polarisation's ε₁ rises through zero and ε₂, with the free electrons' part, is 0.57.", "Up to 8 eV, the mean ε₂ of the transitions between bands has a local peak of 4.7 at 4.3 eV. For light polarised along a, the ε₂ of the transitions between bands is already over 1 at 0.3 eV, the lowest energy that is looked at, so no onset is given. A clear window, in which it stays under 1 just above the plasmon, is looked for only where the plasmon lies under 5 eV.", "At 633 nm, by axis, ε is −15 + 4.8i along a, −16 + 11i along b and −5.1 + 9.4i along c. Depending on the polarisation, it reflects 86% along a, 78% along b and 55% along c, a contrast of 31 points.", "Between 0.5 and 5 eV, a small sphere of it in water absorbs with its most prominent peak at 3.88 eV, where its cross-section for each volume is 98 μm² per μm³ and ε is −3.1 + 2.3i for the polarisation that absorbs most. The sphere's plasmon needs ε₁ near −3.5 and a small ε₂.", "From 3.11 eV to 4.32 eV, ε₁ is negative for one polarisation and positive for another, and that is the widest of several such stretches. But to count as hyperbolic it has to be larger in size than ε₂ in both, and no such range is 0.05 eV wide. Within that stretch it comes nearest at 4.00 eV, where ε is −0.97 + 3.7i along a, −2.6 + 2.2i along b and 2.6 + 5.5i along c."]}, "run_times": {"this_property": ["r²SCAN single point with independent-particle optics (5 atoms, 600 k-points, 77 bands, k·p interpolation between the k-points): 66 s on 4 vCPUs (AMD EPYC)."]}}